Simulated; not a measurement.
{"material": "amorphous SiO₂/largely crystalline HfO₂ with an oxide layer of Hg, at 3.6×10¹⁴ cations/cm²", "family": "thinner and thicker dipole layers between amorphous silica and largely crystalline hafnia", "design": {"dopant": "Hg", "codopant": null, "share": 50, "cations": 4}, "added_cations_1e14_per_cm2": {"Hg": 3.63}, "method": "Learned potentials made this structure. NEP89 quenched the two films, and PET-MAD relaxed them, and then, with every mass set to 25 u, melted the middle of the stack at 5000 K, held it at 3200 K for 4.5 ps, cooled it to 1400 K in 9 ps and then to 100 K, and relaxed it. r²SCAN at 500 eV (PAW, Γ point, dipole correction) then relaxed it for up to 12 steps, towards 0.12 eV/Å. Atoms tagged 0 stayed where the potentials put them, and those tagged 2 moved as one body. The undoped stacks' and crystalline oxides' values were calculated beforehand in the DFT code, with the same PAW files. A threshold shift is the vacuum step of a blank, which is the same stack with a layer of HfO₂, less this stack's. The blank's layer has as many cations as this one. What HSE06 adds to the blank is taken from a blank with eight. No cell was tested for whether bonds still join the silica to the hafnia.", "check_against_measurements": "At this dose the method failed its check. With La, Al and Y, mean shifts from the blank were 0.165 V off, where predicting no shift gives 0.166, though the three came out in the measured order. From the stack with no layer, which wasn't the check's zero, they were 0.05 V off. The measured values were interpolated or scaled from other doses, and the other elements and quantities are unchecked at this one. No measured shift was compared for Hg.", "limits": "There is no silicon channel, gate metal or fixed charge, and the layer was put at the interface by hand. The potentials have no explicit long-range electrostatics. PET-MAD's energies favour large dipoles more than r²SCAN's do, so it probably exaggerates differences between layers. The slab's free faces can set its gap. The melt's height is fixed by an assumed volume for each oxide, which the added thickness mostly repeats.", "note": "This is one small glass. Its step scatters from glass to glass by 0.6 to 1.2 V, depending on the layer, so only the mean of many is a prediction. A state's shares are as the DFT code divides it among the atoms, and another division would give other shares.", "zero_of_the_shifts": "The blank only adds HfO₂ to HfO₂, which should shift nothing, yet its vacuum step lies 0.21 ± 0.05 V from that of the stack with no layer, for an unknown cause. So the zero of these shifts is unsure by about that much, and those from the blank were mostly more negative than the measured ones.", "threshold_shift_of_all_cells_V": {"mean": -0.625, "standard_error": 0.087, "cells": 96, "mean_from_the_stack_with_no_layer": -0.365}, "r2SCAN": {"vacuum_step_hafnia_less_silica_eV": -0.182, "slab_gap_eV": 1.834, "highest_filled_state_shares": {"Si": 0.0, "O": 0.95, "Hf": 0.05, "Hg": 0.0}, "lowest_empty_state_shares": {"Si": 0.02, "O": 0.51, "Hf": 0.04, "Hg": 0.43}, "threshold_shift_V": -0.979, "largest_force_left_eV_per_angstrom": 0.795, "dopants": {"Hg": {"effective_coordination_number": 2.62, "oxygen_bond_angstrom": 2.109, "share_of_its_oxygens_on_Si": 0.33, "share_of_its_oxygens_on_Hf": 0.75}}, "Si_O_Si_bridges": 43, "oxygens_on_one_Si": 10, "O_O_bonds": 0}, "structure_from_the_learned_potentials": {"cell_angstrom": [10.5, 10.5, 28.0], "elements": "Si Si O O Si O O Si O Si Si Si O O O O Si Si O O O O Si O O O O O Si O Si O O O O O Si O Si O Si O O O O O O O O O Si O Si Si Si Si O Si O O O O O Si Si O O O O O O Si O Hf O Hf O O O O O O O O O Hf O Hf Hf O O O O O O Hf Hf O Hf Hf O O O O O O Hf Hf O Hf Hf Hf O O Hf O Hf O O Hf O Hf O O Hf Hf O Hf O O O O O O Hf O O O O Hf O Hf O O Hg Hg O O O Hg Hg O", "tags": "01100001000110100010110101011010010101101011100000010111000111101101010122212111112121121221121211112112222111212221222222221211222111221122111111111111", "positions_angstrom": [[4.136, 7.156, 6.432], [8.226, 0.449, 10.427], [8.445, 1.959, 10.963], [8.192, 3.64, 8.75], [0.783, 10.255, 6.084], [3.46, 0.611, 9.116], [5.888, 6.121, 8.65], [5.293, 4.14, 12.609], [10.328, 5.417, 8.028], [1.398, 2.364, 6.577], [1.23, 7.497, 6.003], [9.716, 6.631, 13.567], [8.961, 9.635, 11.038], [1.045, 3.868, 6.153], [4.909, 3.521, 11.134], [9.166, 0.664, 8.949], [3.33, 0.616, 7.508], [4.938, 7.411, 9.047], [0.311, 5.392, 13.779], [4.761, 0.127, 6.969], [5.582, 1.087, 13.343], [9.171, 3.378, 13.951], [5.347, 4.935, 7.628], [3.868, 0.452, 11.548], [4.253, 4.158, 8.537], [5.353, 9.06, 12.527], [7.31, 9.97, 7.185], [2.514, 2.913, 9.747], [8.948, 8.002, 10.934], [4.71, 5.647, 6.312], [8.886, 3.335, 10.209], [0.608, 2.029, 7.958], [0.932, 1.259, 5.448], [1.27, 0.899, 10.448], [3.703, 7.352, 7.99], [3.011, 5.11, 10.893], [5.804, 9.42, 7.253], [2.294, 9.072, 10.49], [8.243, 4.223, 12.969], [8.168, 1.87, 6.803], [1.078, 2.238, 9.534], [9.794, 10.191, 6.68], [5.223, 2.102, 15.958], [6.614, 0.267, 10.886], [6.756, 3.614, 13.022], [0.265, 6.257, 5.559], [1.03, 7.616, 7.632], [5.348, 8.243, 6.185], [2.071, 10.156, 7.102], [5.714, 8.797, 8.757], [7.937, 3.423, 7.176], [0.009, 3.289, 10.132], [8.584, 0.428, 7.427], [2.719, 0.115, 10.45], [3.71, 3.931, 10.054], [2.607, 7.5, 10.77], [6.418, 3.913, 7.0], [10.377, 4.962, 6.466], [2.784, 7.264, 5.575], [4.225, 7.346, 10.468], [9.894, 7.396, 12.132], [8.62, 4.436, 11.377], [4.289, 3.356, 13.785], [0.256, 6.779, 8.797], [5.402, 0.097, 12.028], [7.439, 7.469, 11.14], [2.973, 2.084, 6.879], [9.48, 7.5, 9.484], [0.846, 8.879, 5.232], [2.483, 7.192, 12.344], [8.918, 4.305, 6.222], [4.609, 1.77, 14.461], [3.481, 0.346, 22.703], [10.101, 7.344, 21.24], [5.967, 2.094, 20.94], [5.805, 7.416, 17.556], [5.965, 5.593, 20.947], [9.474, 0.342, 18.996], [4.73, 0.212, 19.008], [4.679, 7.446, 19.097], [8.249, 5.818, 13.503], [5.276, 5.725, 12.886], [0.716, 9.092, 20.948], [10.413, 0.225, 14.845], [0.714, 5.595, 20.953], [6.436, 7.453, 12.8], [1.991, 7.791, 18.266], [2.188, 2.095, 22.332], [5.911, 0.242, 17.248], [8.73, 3.843, 22.708], [8.69, 2.099, 20.744], [9.429, 2.505, 16.751], [5.459, 5.556, 16.752], [3.443, 2.101, 20.748], [3.277, 0.9, 14.661], [10.101, 3.844, 21.237], [3.299, 9.364, 18.526], [9.723, 8.829, 16.919], [9.022, 5.538, 18.594], [8.742, 2.221, 18.576], [5.966, 9.093, 20.944], [1.436, 2.764, 15.587], [9.968, 3.799, 19.151], [3.442, 9.092, 20.751], [3.479, 3.844, 22.706], [8.688, 5.593, 20.752], [2.187, 5.593, 22.336], [8.92, 9.483, 15.158], [6.87, 9.268, 18.207], [8.743, 8.946, 18.673], [2.187, 9.092, 22.335], [1.621, 0.677, 15.789], [8.73, 0.346, 22.698], [8.728, 7.344, 22.71], [7.436, 9.092, 22.332], [10.001, 7.316, 19.085], [10.104, 0.344, 21.231], [6.288, 3.843, 22.758], [3.438, 5.593, 20.75], [7.438, 2.095, 22.328], [3.478, 7.343, 22.705], [4.854, 0.344, 21.234], [6.291, 0.346, 22.758], [1.038, 3.842, 22.764], [10.27, 3.771, 15.591], [7.436, 5.592, 22.335], [7.687, 8.365, 13.968], [5.825, 3.678, 17.51], [1.041, 0.345, 22.758], [1.038, 7.346, 22.768], [6.288, 7.344, 22.76], [7.586, 4.183, 18.207], [7.393, 10.423, 15.921], [4.659, 3.891, 18.987], [4.85, 3.844, 21.232], [8.69, 9.09, 20.75], [2.31, 5.91, 16.424], [1.822, 8.931, 15.759], [0.716, 2.096, 20.944], [4.851, 7.342, 21.234], [10.07, 7.594, 14.795], [0.763, 7.406, 16.795], [7.666, 6.97, 18.095], [6.811, 1.832, 18.091], [3.034, 5.586, 18.558], [3.246, 4.67, 15.159], [10.114, 5.524, 16.812], [2.158, 0.233, 17.632], [4.637, 9.038, 16.911], [1.488, 4.906, 12.185], [2.242, 8.251, 13.97], [1.394, 6.724, 9.965]]}, "structure_after_r2SCAN": {"cell_angstrom": [10.5, 10.5, 28.0], "elements": "Si Si O O Si O O Si O Si Si Si O O O O Si Si O O O O Si O O O O O Si O Si O O O O O Si O Si O Si O O O O O O O O O Si O Si Si Si Si O Si O O O O O Si Si O O O O O O Si O Hf O Hf O O O O O O O O O Hf O Hf Hf O O O O O O Hf Hf O Hf Hf O O O O O O Hf Hf O Hf Hf Hf O O Hf O Hf O O Hf O Hf O O Hf Hf O Hf O O O O O O Hf O O O O Hf O Hf O O Hg Hg O O O Hg Hg O", "tags": "01100001000110100010110101011010010101101011100000010111000111101101010122212111112121121221121211112112222111212221222222221211222111221122111111111111", "positions_angstrom": [[4.136, 7.156, 6.432], [8.178, 0.457, 10.401], [8.415, 1.952, 10.955], [8.192, 3.64, 8.75], [0.783, 10.255, 6.084], [3.46, 0.611, 9.116], [5.888, 6.121, 8.65], [5.238, 4.16, 12.47], [10.328, 5.417, 8.028], [1.398, 2.364, 6.577], [1.23, 7.497, 6.003], [9.634, 6.674, 13.436], [8.881, 9.627, 11.004], [1.045, 3.868, 6.153], [4.971, 3.491, 10.993], [9.166, 0.664, 8.949], [3.33, 0.616, 7.508], [4.938, 7.411, 9.047], [0.181, 5.396, 13.662], [4.761, 0.127, 6.969], [5.449, 1.129, 13.226], [9.048, 3.357, 13.9], [5.347, 4.935, 7.628], [3.77, 0.434, 11.518], [4.253, 4.158, 8.537], [5.29, 9.082, 12.429], [7.31, 9.97, 7.185], [2.48, 2.926, 9.719], [8.866, 8.0, 10.82], [4.71, 5.647, 6.312], [8.858, 3.331, 10.214], [0.608, 2.029, 7.958], [0.932, 1.259, 5.448], [1.223, 0.894, 10.42], [3.703, 7.352, 7.99], [3.05, 5.055, 10.96], [5.804, 9.42, 7.253], [2.24, 9.055, 10.37], [8.158, 4.251, 12.93], [8.168, 1.87, 6.803], [1.045, 2.249, 9.536], [9.794, 10.191, 6.68], [5.093, 2.22, 15.659], [6.55, 0.296, 10.808], [6.674, 3.649, 12.985], [0.265, 6.257, 5.559], [1.03, 7.616, 7.632], [5.348, 8.243, 6.185], [2.071, 10.156, 7.102], [5.714, 8.797, 8.757], [7.937, 3.423, 7.176], [-0.024, 3.287, 10.138], [8.584, 0.428, 7.427], [2.653, 0.097, 10.406], [3.699, 3.91, 10.034], [2.573, 7.515, 10.756], [6.418, 3.913, 7.0], [10.377, 4.962, 6.466], [2.784, 7.264, 5.575], [4.194, 7.341, 10.456], [9.81, 7.334, 11.962], [8.551, 4.448, 11.343], [4.145, 3.42, 13.522], [0.256, 6.779, 8.797], [5.325, 0.116, 11.943], [7.349, 7.47, 10.967], [2.973, 2.084, 6.879], [9.466, 7.548, 9.382], [0.846, 8.879, 5.232], [2.414, 7.297, 12.336], [8.918, 4.305, 6.222], [4.376, 1.869, 14.214], [3.444, 0.446, 22.189], [10.064, 7.444, 20.726], [5.93, 2.195, 20.425], [5.692, 7.55, 17.023], [5.928, 5.694, 20.433], [9.422, 0.395, 18.556], [4.702, 0.341, 18.508], [4.645, 7.492, 18.575], [8.167, 5.849, 13.436], [5.219, 5.746, 12.732], [0.679, 9.192, 20.433], [10.442, 0.275, 14.248], [0.677, 5.695, 20.439], [6.361, 7.465, 12.642], [1.898, 8.052, 18.085], [2.151, 2.195, 21.817], [5.883, 0.396, 16.805], [8.693, 3.943, 22.194], [8.654, 2.2, 20.23], [10.104, 2.149, 16.455], [5.387, 5.662, 16.133], [3.406, 2.201, 20.233], [3.026, 1.072, 14.468], [10.064, 3.944, 20.722], [3.173, 9.601, 17.955], [9.678, 9.093, 16.54], [8.9, 5.623, 18.091], [8.801, 2.243, 18.06], [5.929, 9.193, 20.43], [1.5, 3.18, 15.062], [9.856, 3.895, 18.652], [3.405, 9.192, 20.237], [3.442, 3.944, 22.192], [8.651, 5.693, 20.237], [2.15, 5.693, 21.822], [8.926, 9.643, 14.758], [6.762, 9.331, 17.682], [8.604, 9.036, 18.212], [2.15, 9.193, 21.821], [1.285, 1.072, 15.595], [8.693, 0.447, 22.184], [8.691, 7.444, 22.196], [7.399, 9.192, 21.818], [9.932, 7.416, 18.521], [10.067, 0.444, 20.717], [6.252, 3.943, 22.243], [3.401, 5.693, 20.236], [7.401, 2.195, 21.814], [3.441, 7.443, 22.19], [4.817, 0.445, 20.719], [6.254, 0.446, 22.243], [1.001, 3.942, 22.249], [10.248, 3.914, 15.395], [7.399, 5.693, 21.82], [7.646, 8.379, 13.751], [5.894, 3.79, 16.92], [1.004, 0.445, 22.244], [1.001, 7.446, 22.253], [6.251, 7.445, 22.246], [7.881, 4.196, 16.988], [7.461, 10.661, 15.527], [4.926, 4.059, 18.508], [4.813, 3.944, 20.718], [8.653, 9.19, 20.235], [2.371, 6.275, 16.207], [1.754, 9.232, 15.69], [0.679, 2.196, 20.43], [4.814, 7.442, 20.72], [10.077, 7.713, 14.557], [0.687, 7.616, 16.636], [7.516, 7.02, 17.681], [6.86, 1.961, 17.64], [2.933, 5.723, 18.185], [3.278, 4.937, 14.932], [10.19, 5.679, 16.486], [2.025, 0.578, 17.37], [4.564, 9.212, 16.384], [1.482, 4.948, 12.189], [2.225, 8.484, 13.927], [1.392, 6.666, 9.959]]}, "run_times": ["melt and quench of 2 cells with the learned potential PET-MAD, 64 runs (152 atoms): 1,968 to 5,319 s each on 4 vCPUs (AMD EPYC, Intel Xeon).", "r²SCAN relaxation, 122 runs (152 atoms): 125 to 1,780 s each on 16 vCPUs (AMD EPYC, Intel Xeon).", "HSE06 single point, 4 runs (152 atoms): 335 to 426 s each on 16 vCPUs (AMD EPYC)."]}